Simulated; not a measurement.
{"formula": "LaPd4CuSn2", "space_group": "R-3m", "property": "relaxed structure and formation energy", "method": {"name": "r²SCAN", "program": "dft", "known_error": "On alloys and other crystals with few anions or none in our tests, it missed measured formation enthalpies by 0.05 eV per atom and volumes by 1.5% on average. Its competing phases and elements may have used any of our builds. Put on one zero, their energies agreed within 0.13 meV per atom in nine of ten, but about one magnetic run in fifty ended in another state."}, "notes": ["A learned potential took the relaxation's first steps, and DFT finished it. No distortion of lower symmetry was looked for, except any that an order of spins or orbitals brings, so the crystal may be unstable against one.", "The values with spin–orbit coupling rest on a further run, with no atom moved. All the others leave it out.", "The hull is built from a list of measured and predicted phases of these elements, in the same method. Most of those were relaxed by a learned potential and then loosely by DFT, which in a few left the potential's cell as it was.", "In our tests the cohesive energies of 22 transition metals missed by 0.4 eV per atom on average, and a compound carries its elements' errors in proportion.", "The states at the Fermi level are averaged over about 0.1 eV.", "A label such as Pd1 counts that element's sites, in the structure's order.", "The formation energy is relative to double hcp La, fcc Pd (ferromagnetic in r²SCAN, unlike the real metal; the moments lower that metal by about 10 meV per Pd atom), fcc Cu and grey Sn.", "Our list of phases has no other structure of this formula, so none was compared.", "r²SCAN puts grey tin, the reference for Sn, about 0.1 eV per atom too far below white tin, the metal (against the real difference in Mehl et al., arXiv:2010.07168). So a metal's formation energy can be about 0.1 eV too high for each Sn atom, as our fit to measured intermetallics also finds, with a wide scatter. That changes its energy above the hull only where elemental Sn is a competing phase."], "structure": {"cell": {"a": 4.452, "c": 26.698}, "sites": [["La", "3a", 0, 0, 0], ["Pd", "6c", 0, 0, 0.1353], ["Pd", "6c", 0, 0, 0.4035], ["Cu", "3b", 0, 0, 0.5], ["Sn", "6c", 0, 0, 0.2372]], "relaxed_in": "r²SCAN", "before_relaxation": {"source": "a calculated one from the Alexandria database", "space_group": "R-3m", "cell": {"a": 4.493, "c": 26.825}, "sites": [["La", "3a", 0, 0, 0], ["Pd", "6c", 0, 0, 0.1346], ["Pd", "6c", 0, 0, 0.4019], ["Cu", "3b", 0, 0, 0.5], ["Sn", "6c", 0, 0, 0.2376]]}}, "values": {"formation_energy_eV_per_atom": -0.606, "energy_above_hull_meV_per_atom": 63, "cohesive_energy_eV_per_atom": 4.45, "band_gap_eV": 0.0, "states_at_fermi_level_per_eV_per_atom": 0.53, "unenhanced_sommerfeld_coefficient_mJ_per_K2_per_mol_of_atoms": 1.24, "density_g_per_cm3": 9.41, "volume_Å3_per_atom": 19.09, "magnetic_order": "none", "formation_energy_with_spin_orbit_eV_per_atom": -0.602, "band_gap_with_spin_orbit_eV": 0.0, "states_at_fermi_level_with_spin_orbit_per_eV_per_atom": 0.52, "dimensions_of_bonding": 3, "is_polar": false, "nearest_neighbours_Å": {"Pd–Cu": 2.58, "Pd–Sn": 2.66, "La–Pd": 3.18}, "neighbours": {"La": "8 Pd (6 at 3.18 and 2 at 3.61 Å) and 6 Sn at 3.63 Å", "Pd1": "3 Cu at 2.70 Å, 4 Sn (1 at 2.72 and 3 at 2.77 Å), 6 Pd (3 at 3.07 and 3 at 3.10 Å) and 1 La at 3.61 Å", "Pd2": "1 Cu at 2.58 Å, 3 Sn at 2.66 Å, 3 Pd at 3.10 Å and 3 La at 3.18 Å", "Cu": "8 Pd (2 at 2.58 and 6 at 2.70 Å) [cube]", "Sn": "7 Pd (3 at 2.66, 1 at 2.72 and 3 at 2.77 Å), 3 Cu at 3.19 Å and 3 La at 3.63 Å"}, "lowest_mixture_of_other_formulas": [{"formula": "LaPd3Sn2", "space_group": "Pnma", "share_of_atoms": 0.45, "formation_energy_eV_per_atom": -0.813, "structure_is_by_analogy": true}, {"formula": "La2Pd9Sn3", "space_group": "Cmcm", "share_of_atoms": 0.35, "formation_energy_eV_per_atom": -0.752, "structure_is_by_analogy": true}, {"formula": "Cu", "share_of_atoms": 0.125}, {"formula": "Pd2Sn", "space_group": "Pnma", "share_of_atoms": 0.075, "formation_energy_eV_per_atom": -0.528, "structure_is_from": "the Materials Project"}], "energy_above_that_mixture_meV_per_atom": 63}, "notes_on_the_results": {"notes": ["No lower state came from starting with parallel spins."]}, "run_times": {"relaxation_and_ground_state": ["The learned potential PET-MAD, first guess at the structure, which DFT may not use (8 atoms): 11 s on 4 vCPUs (AMD EPYC).", "r²SCAN single point, 5 runs (8 atoms): from 10 s (64 k-points, spin-polarised) to 22 s (722 k-points) on 4 vCPUs (AMD EPYC), summing to 76 s.", "r²SCAN relaxation (8 atoms, 338 k-points, 5 steps): 10 s on 16 vCPUs (AMD EPYC).", "r²SCAN single point with band energies (8 atoms, 392 k-points, bands at 156 k-points): 12 s on 16 vCPUs (AMD EPYC).", "r²SCAN single point with density of states (8 atoms, 196 k-points, 1,568-point k-mesh for the density of states): 10 s on 16 vCPUs (AMD EPYC).", "r²SCAN+SOC single point with density of states (8 atoms, 196 k-points, 1,568-point k-mesh for the density of states): 27 s on 16 vCPUs (AMD EPYC).", "Together these used 22 vCPU-minutes."]}}